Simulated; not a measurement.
{"formula": "ZrTaGa2", "space_group": "Pnma", "property": "relaxed structure and formation energy", "method": {"name": "r²SCAN", "program": "dft", "known_error": "On alloys and other crystals with few anions or none in our tests, it missed measured formation enthalpies by 0.05 eV per atom and volumes by 1.5% on average. Its competing phases and elements may have used any of our builds. Put on one zero, their energies agreed within 0.13 meV per atom in nine of ten, but about one magnetic run in fifty ended in another state."}, "notes": ["A learned potential took the relaxation's first steps, and DFT finished it. No distortion of lower symmetry was looked for, except any that an order of spins or orbitals brings, so the crystal may be unstable against one.", "The values with spin–orbit coupling rest on a further run, with no atom moved. All the others leave it out.", "The hull is built from a list of measured and predicted phases of these elements, in the same method. Most of those were relaxed by a learned potential and then loosely by DFT, which in a few left the potential's cell as it was.", "In our tests the cohesive energies of 22 transition metals missed by 0.4 eV per atom on average, and a compound carries its elements' errors in proportion.", "The states at the Fermi level are averaged over about 0.1 eV.", "A label such as Ga1 counts that element's sites, in the structure's order.", "The formation energy is relative to ω-Zr (lower in r²SCAN than its usual form), bcc Ta and α-Ga.", "Our list of phases has no other structure of this formula, so none was compared."], "structure": {"cell": {"a": 7.325, "b": 3.69, "c": 10.51}, "sites": [["Zr", "4c", 0.2285, 0.25, 0.1995], ["Ta", "4c", 0.4506, 0.25, 0.9061], ["Ga", "4c", 0.0703, 0.25, 0.843], ["Ga", "4c", 0.2951, 0.25, 0.4864]], "relaxed_in": "r²SCAN", "before_relaxation": {"source": "a calculated one from the Alexandria database", "space_group": "Pnma", "cell": {"a": 7.375, "b": 3.709, "c": 10.577}, "sites": [["Zr", "4c", 0.2297, 0.25, 0.1999], ["Ta", "4c", 0.4503, 0.25, 0.9066], ["Ga", "4c", 0.0689, 0.25, 0.842], ["Ga", "4c", 0.2957, 0.25, 0.4875]]}}, "values": {"formation_energy_eV_per_atom": -0.468, "energy_above_hull_meV_per_atom": 94, "cohesive_energy_eV_per_atom": 5.3, "band_gap_eV": 0.0, "states_at_fermi_level_per_eV_per_atom": 0.41, "unenhanced_sommerfeld_coefficient_mJ_per_K2_per_mol_of_atoms": 0.96, "density_g_per_cm3": 9.62, "volume_Å3_per_atom": 17.76, "magnetic_order": "none", "formation_energy_with_spin_orbit_eV_per_atom": -0.468, "band_gap_with_spin_orbit_eV": 0.0, "states_at_fermi_level_with_spin_orbit_per_eV_per_atom": 0.41, "dimensions_of_bonding": 3, "is_polar": false, "nearest_neighbours_Å": {"Ga–Ga": 2.58, "Ta–Ga": 2.71, "Zr–Ga": 2.8}, "neighbours": {"Zr": "7 Ga at 2.80 to 3.05 Å, 5 Ta (2 at 3.14, 2 at 3.19 and 1 at 3.49 Å) and 2 Zr at 3.69 Å", "Ta": "5 Ga (2 at 2.71, 2 at 2.76 and 1 at 2.86 Å), 4 Ta (2 at 2.80 and 2 at 3.69 Å) and 5 Zr (2 at 3.14, 2 at 3.19 and 1 at 3.49 Å)", "Ga1": "3 Ga (2 at 2.58 and 1 at 2.70 Å), 2 Ta at 2.76 and 2.86 Å and 4 Zr (2 at 2.80 and 2 at 2.90 Å)", "Ga2": "3 Ga (2 at 2.58 and 1 at 2.70 Å), 3 Ta (2 at 2.71 and 1 at 2.76 Å) and 3 Zr (2 at 2.91 and 1 at 3.05 Å)"}, "lowest_mixture_of_other_formulas": [{"formula": "Zr2Ta3Ga4", "space_group": "P2_1/c", "share_of_atoms": 0.562, "formation_energy_eV_per_atom": -0.532, "structure_is_by_analogy": true}, {"formula": "Zr3Ga5", "space_group": "Cmcm", "share_of_atoms": 0.333, "formation_energy_eV_per_atom": -0.673, "structure_is_from": "the Materials Project"}, {"formula": "Ta3Ga2", "space_group": "P4/mbm", "share_of_atoms": 0.104, "formation_energy_eV_per_atom": -0.364, "structure_is_from": "the Materials Project"}], "energy_above_that_mixture_meV_per_atom": 94}, "notes_on_the_results": {"notes": ["No lower state came from starting with parallel or opposed spins."]}, "run_times": {"relaxation_and_ground_state": ["The learned potential PET-MAD, first guess at the structure, which DFT may not use (16 atoms): 13 s on 4 vCPUs (AMD EPYC).", "r²SCAN single point, 3 runs (16 atoms): from 25 s (120 k-points, light settings) to 28 s (144 k-points, light settings) on 4 vCPUs (Intel Xeon), summing to 79 s.", "r²SCAN single point, 9 runs: from 5 s (16 atoms, 120 k-points, spin-polarised, light settings) to 42 s (32 atoms, 72 k-points, spin-polarised, light settings) on 16 vCPUs, summing to 2.8 min.", "r²SCAN relaxation (16 atoms, 144 k-points, 6 steps): 19 s on 16 vCPUs (Intel Xeon).", "r²SCAN single point with band energies (16 atoms, 162 k-points, bands at 174 k-points): 31 s on 16 vCPUs (Intel Xeon).", "r²SCAN single point with density of states (16 atoms, 72 k-points, 576-point k-mesh for the density of states): 20 s on 16 vCPUs (Intel Xeon).", "r²SCAN+SOC single point with density of states (16 atoms, 72 k-points, 576-point k-mesh for the density of states): 61 s on 16 vCPUs (Intel Xeon).", "Together these used 86 vCPU-minutes."]}}